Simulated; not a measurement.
{"formula": "K2BaThSe4", "space_group": "P2/m", "property": "relaxed structure and formation energy", "method": {"name": "r²SCAN+rVV10", "program": "our DFT code"}, "notes": ["A learned potential took the relaxation's first steps, and DFT finished it. No distortion of lower symmetry was looked for, except any that an order of spins or orbitals brings, so the crystal may be unstable against one.", "The values with spin–orbit coupling rest on a further run, with no atom moved. All the others leave it out. In our tests on ThN and ThTe, the coupling raised the formation energy by 0.01 eV per atom in our DFT code, but by 0.06 and 0.03 in VASP.", "The hull is built from a list of measured and predicted phases of these elements, in the same method. Most of those were relaxed by a learned potential and then loosely by DFT, which in a few left the potential's cell as it was.", "In our tests the cohesive energies of Th to Cm missed by up to 1 eV per atom.", "A label such as K1 counts that element's sites, in the structure's order.", "The formation energy is relative to bcc K, bcc Ba, fcc Th and trigonal Se.", "Our list of phases has no other structure of this formula, so none was compared.", "Thorium has no stable isotope, so this crystal is radioactive.", "The gap in r²SCAN+rVV10 is typically 20 to 30% too narrow, by our tests."], "values": {"formation_energy_eV_per_atom": -1.958, "energy_above_hull_meV_per_atom": 29, "cohesive_energy_eV_per_atom": 4.61, "band_gap_eV": 2.31, "gap_is_direct": true, "least_direct_gap_eV": 2.31, "density_g_per_cm3": 4.77, "volume_Å3_per_atom": 33.25, "magnetic_order": "none", "formation_energy_with_spin_orbit_eV_per_atom": -1.958, "band_gap_with_spin_orbit_eV": 2.23, "least_direct_gap_with_spin_orbit_eV": 2.23, "dimensions_of_bonding": 3, "is_polar": false, "nearest_neighbours_Å": {"Th–Se": 2.88, "Ba–Se": 3.21, "K–Se": 3.25}, "neighbours": {"K1": "6 Se (4 at 3.45 and 2 at 3.56 Å) [KSe₆ octahedron, angles 81 to 99°]", "K2": "6 Se at 3.25 Å [KSe₆ octahedron, angles 80 to 100°]", "Ba": "6 Se (4 at 3.21 and 2 at 3.23 Å) [BaSe₆ octahedron, angles 80 to 100°]", "Th": "6 Se (2 at 2.88 and 4 at 2.99 Å) [ThSe₆ octahedron, angles 83 to 97°]", "Se1": "1 Th at 2.88 Å, 2 Ba at 3.21 Å and 3 K (2 at 3.25 and 1 at 3.56 Å)", "Se2": "2 Th at 2.99 Å, 1 Ba at 3.23 Å and 3 K (1 at 3.25 and 2 at 3.45 Å)"}, "lowest_mixture_of_other_formulas": [{"formula": "K2ThSe3", "space_group": "C2/m", "share_of_atoms": 0.75, "formation_energy_eV_per_atom": -1.852, "structure_is_from": "Alexandria"}, {"formula": "BaSe", "space_group": "Fm-3m", "share_of_atoms": 0.25, "formation_energy_eV_per_atom": -2.395, "structure_is_from": "the Materials Project"}], "energy_above_that_mixture_meV_per_atom": 29}, "structure": {"cell": {"a": 7.912, "b": 4.468, "c": 7.948, "beta": 108.8}, "sites": [["K", "1a", 0, 0, 0], ["K", "1e", 0.5, 0.5, 0], ["Ba", "1f", 0, 0.5, 0.5], ["Th", "1g", 0.5, 0, 0.5], ["Se", "2m", 0.2729, 0, 0.7201], ["Se", "2n", 0.2849, 0.5, 0.2857]], "relaxed_in": "r²SCAN+rVV10", "before_relaxation": {"source": "a calculated one from the Alexandria database", "space_group": "P2/m", "cell": {"a": 7.989, "b": 4.512, "c": 8.107, "beta": 108.71}, "sites": [["K", "1a", 0, 0, 0], ["K", "1e", 0.5, 0.5, 0], ["Ba", "1f", 0, 0.5, 0.5], ["Th", "1g", 0.5, 0, 0.5], ["Se", "2m", 0.274, 0, 0.7166], ["Se", "2n", 0.2879, 0.5, 0.2899]]}}, "notes_on_the_results": {"notes": ["Through its 6 Se, Ba shares edges with 2 Ba and 4 Th. Through its 6 Se, Th shares edges with 4 Ba and 2 Th. That count leaves out K.", "No moments survive from a start with parallel spins.", "The band gap is direct, at Γ."], "on_the_method": {"known_error": "On compounds with a large volume per atom in our tests, it missed measured formation enthalpies by 0.06 eV per atom and volumes by 1.7% on average. Its competing phases and elements may have used any of our builds. Put on one zero, their energies agreed within 0.13 meV per atom in nine of ten, but about one magnetic run in fifty ended in another state."}}, "run_times": {"relaxation_and_ground_state": ["The learned potential PET-MAD, first guess at the structure, which DFT may not use (8 atoms): 11 s on 4 vCPUs (AMD EPYC).", "Our DFT code, r²SCAN+rVV10 single point, 3 runs (8 atoms): from 8 s (32 k-points) to 27 s (144 k-points) on 4 vCPUs (Intel Xeon), summing to 50 s.", "Our DFT code, r²SCAN+rVV10 relaxation (8 atoms, 32 k-points, 5 steps): 18 s on 4 vCPUs (Intel Xeon).", "Our DFT code, r²SCAN+rVV10 single point with band energies (8 atoms, 32 k-points, bands at 94 k-points): 5 s on 16 vCPUs (AMD EPYC).", "Our DFT code, r²SCAN+rVV10 single point with band energies (8 atoms, 32 k-points, bands at 10 k-points): 9 s on 4 vCPUs (Intel Xeon).", "Our DFT code, r²SCAN+rVV10+SOC single point with band energies (8 atoms, 32 k-points, bands at 12 k-points): 6 s on 16 vCPUs (AMD EPYC).", "Together these used 8.8 vCPU-minutes."]}}